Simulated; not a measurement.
{"formula": "Sc3ZrAl8", "space_group": "R3m", "property": "surface energy and work function", "of": {"face": "(0 0 0 1)", "terminations": ["3 Al, with Zr at 1.62 Å beneath it as cut", "Sc, with Al at 0.55 Å, Sc at 1.10 Å, 3 Al at 2.74 Å and Sc at 4.36 Å beneath it as cut"]}, "method": {"name": "r²SCAN on a slab", "program": "dft", "known_error": "In our r²SCAN tests, work functions were 0.2 eV too low on average and up to 0.7 (37 faces of 16 crystals), and five elements' mean surface energies within 21% of measurement; compounds' are untested."}, "notes": ["The surface stress is rough: in our test on one face of a metal, it went from 0.8 to 1.9 N/m with the mesh and the thickness.", "The cut breaks 36.6 Sc–Al (3.13 to 3.14 Å), 12.2 Al–Al (2.68 Å) and 4.1 Sc–Zr (3.26 Å) bonds per nm², for the two new faces together.", "The slab's two sides differ, so its energy and stress are their means, and any pair of numbers is in the order of the terminations.", "The slab is bare and stoichiometric. A learned potential (PET-OMat) chose its cut and starting positions, from which r²SCAN relaxed it, with its middle held. A reconstruction may have been missed, and no other thickness was tried."], "values": {"mean_surface_energy_J_per_m2": 1.42, "work_function_eV": [4.24, 3.59], "mean_tensile_surface_stress_averaged_over_directions_N_per_m": 1.4, "outer_atoms_move_out_from_slab_middle_A": [{"Al": -0.06}, {"Sc": -0.18}]}, "structure": {"cell": {"a": 5.33, "c": 26.115}, "sites": [["Sc", "3a", 0, 0, 0], ["Sc", "3a", 0, 0, 0.1249], ["Sc", "3a", 0, 0, 0.5002], ["Zr", "3a", 0, 0, 0.6251], ["Al", "3a", 0, 0, 0.3127], ["Al", "3a", 0, 0, 0.8124], ["Al", "9b", 0.1669, 0.8331, 0.3953], ["Al", "9b", 0.1665, 0.8335, 0.8965]], "relaxed_in": "r²SCAN", "starting_structure": "a calculated one from the Alexandria database", "slab": {"atoms": 24, "thickness_A": 17.4, "surface_cell": {"a": 5.33, "b": 5.33, "gamma": 120.0}}}, "ground_state": {"method": "r²SCAN", "program": "dft", "energy_above_hull_meV_per_atom": 0, "magnetic_order": "none"}, "notes_on_the_results": {"notes": ["Another cut of this face gives 1.47 J/m², as the mean of its two sides."]}, "run_times": {"this_property": ["The learned potential PET-OMat, first guess at the structure, which DFT may not use (12 atoms): 7 s on 4 vCPUs (AMD EPYC).", "The learned potential PET-OMat, screening and relaxations of candidate slabs, 3 runs (at most 112 atoms): from 59 s (1 face) to 4.1 min (12 faces) on 16 vCPUs (AMD EPYC), summing to 7.0 min.", "r²SCAN relaxation in a fixed cell, 5 runs (cell with vacuum): from 13 s (24 atoms, 49 k-points, 4 steps) to 1.9 min (72 atoms, 16 k-points, 5 steps) on 16 vCPUs, summing to 4.2 min.", "r²SCAN single point, 9 runs: from 18 s (24 atoms, 121 k-points, cell with vacuum) to 2.5 min (72 atoms, 36 k-points, cell with vacuum) on 16 vCPUs (Intel Xeon), summing to 9.1 min.", "Together these used 5.4 vCPU-hours.", "These runs were for 5 cuts of its faces together."]}}